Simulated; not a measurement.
{"material": "amorphous Ti₂₉W₂₇Nb₂₄La₂₀ oxide", "family": "optical oxide films and glasses", "design": {"base": "La", "second": "W", "second_percent": 27, "third": "Nb", "third_percent": 24, "fourth": "Ti", "fourth_percent": 29}, "nominal_atomic_percent": {"La": 6.08, "Nb": 7.29, "O": 69.6, "Ti": 8.81, "W": 8.21}, "method": "One cell of this glass, which learned potentials quenched from the melt and DFT then relaxed. One cell's values scatter about the glass's. Springs kept the hot anions from pairing. So fast a quench leaves more disorder than a real glass has, and the composition may really crystallise or unmix. VASP then calculated the cells in r²SCAN+rVV10 at one k-point, without spin. A cell counts as relaxed if no force is over 0.15 eV/Å. A learned potential proposes how the ions follow a strain or a field, and directions in which it slides are pinned. That can leave one cell's modulus a fifth too high. The moduli are Voigt's averages, an upper bound. Neighbours are counted within 1.32 times the cation's usual distance to its three nearest anions, and their means are over the cations. The mean bond length averages each kind of bond's median. The formation energy is from the elements' crystals and molecules, whose runs had their own cutoff and k-meshes, with no correction. The electrons' responses are plain r²SCAN's. The spectrum is of independent electrons on a finer mesh, with the empty bands raised by HSE06's shift. Tauc's line is fitted where α is 30,000 to 200,000 per cm, and no gap is given where it ends well below the cells' lowest transitions. The index is at 633 nm, from ε∞ in a finite field, with that spectrum's dispersion.", "check_against_measurements": {"summary": "Against measurements on dense films and bulk glasses of oxides and oxynitrides, this method's mean error, and its root-mean-square error in a change, were: density 1% low and 5% (45 cases); Young's modulus 18% low and 21% (29 cases); index 1% high and 3% (34 cases); dielectric constant κ 3% low and 37% (76 cases); Tauc gap 13% low and 23% (31 cases, and 1 with no value). Over amorphous materials of all sorts, they were 1% high and 2% for 50 bond lengths, and 1% high and 13% for 53 coordination numbers. No formation energy or thermal conductivity was compared.", "properties": {"density": {"bar": "met", "least_change_taken_as_resolved": "12%"}, "Young's modulus": {"bar": "missed, with an error in a change of 21% (23% among films), against a bar of 11% and 64% for predicting no change", "least_change_taken_as_resolved": "26%"}, "refractive index": {"bar": "missed, with an error in a change of 4.1% among films, against a bar of 3.5% and 19% for predicting no change", "least_change_taken_as_resolved": "7%"}, "dielectric constant κ": {"bar": "missed, with an error in a change of 37% (45% among films), against a bar of 15% and 90% for predicting no change", "least_change_taken_as_resolved": "57%"}, "Tauc gap": {"bar": "missed, with an error in a change of 23%, against a bar of 9% and 39% for predicting no change", "least_change_taken_as_resolved": "26%"}, "mean bond length": {"bar": "missed, with an error in a change of 2.7% among films, against a bar of 2% and 22% for predicting no change", "least_change_taken_as_resolved": "4%"}, "mean coordination number": {"bar": "missed, with an error in a change of 13% (15% among films), against a bar of 10% and 69% for predicting no change", "least_change_taken_as_resolved": "17%"}}}, "atoms_in_the_cell": {"La": 7, "Nb": 7, "O": 70, "Ti": 9, "W": 8}, "density_g_per_cm3": 5.329, "youngs_modulus_gpa": 69.468, "mean_coordination": 5.742, "mean_bond_length_angstrom": 2.094, "formation_energy_ev_per_atom": -3.003, "static_dielectric_constant": 16.72, "refractive_index": 2.091, "tauc_gap_ev": 4.275, "bulk_modulus_gpa": 48.121, "shear_modulus_gpa": 27.58, "electronic_dielectric_constant": 4.17, "hse06_gap_between_levels_at_gamma_ev": 4.33, "failures": [], "structure_from_the_learned_potential": {"cubic_cell_side_angstrom": 11.46, "positions_angstrom": {"La": [[4.458, 5.017, 3.831], [3.453, 11.129, 0.136], [6.213, 1.965, 5.51], [7.72, 6.589, 8.776], [2.221, 3.501, 6.555], [8.899, 0.032, 9.141], [11.121, 8.882, 6.099]], "Nb": [[10.756, 4.818, 1.241], [1.404, 9.364, 3.192], [7.969, 3.873, 0.413], [3.291, 1.072, 4.148], [3.101, 0.492, 7.795], [5.523, 8.828, 2.734], [8.605, 1.013, 2.589]], "O": [[1.213, 8.263, 8.096], [2.984, 4.932, 8.624], [8.996, 1.589, 4.467], [2.23, 11.044, 3.357], [8.631, 10.702, 2.58], [4.006, 1.624, 1.926], [9.922, 7.14, 7.44], [5.594, 1.17, 11.235], [0.281, 4.754, 7.253], [11.202, 11.337, 5.601], [7.353, 11.339, 6.16], [1.905, 1.777, 8.22], [0.322, 8.653, 10.811], [4.204, 0.172, 9.363], [7.587, 4.65, 10.345], [7.846, 9.129, 7.709], [6.188, 6.644, 3.711], [11.285, 4.895, 3.007], [6.189, 3.675, 1.285], [4.136, 8.625, 3.962], [10.366, 1.434, 2.008], [2.745, 7.107, 11.187], [9.009, 4.758, 7.895], [4.808, 0.224, 4.635], [4.218, 2.808, 4.527], [10.709, 10.077, 8.353], [7.28, 6.706, 6.22], [6.714, 7.605, 10.946], [9.192, 7.315, 10.498], [0.751, 3.491, 0.826], [7.086, 1.282, 8.715], [10.521, 0.759, 10.582], [1.494, 1.107, 0.656], [11.316, 6.637, 5.292], [2.966, 10.265, 6.86], [8.969, 9.236, 5.196], [2.485, 1.182, 5.802], [1.428, 7.304, 2.62], [1.877, 2.319, 3.126], [2.237, 5.178, 4.683], [4.636, 5.478, 11.128], [1.89, 10.721, 9.437], [9.683, 1.518, 7.312], [6.806, 4.278, 4.565], [9.749, 8.437, 1.495], [5.241, 6.769, 8.968], [4.628, 1.594, 7.381], [4.881, 7.534, 1.363], [5.086, 10.296, 1.81], [3.092, 4.405, 1.923], [9.902, 3.371, 0.107], [5.242, 3.397, 9.346], [4.579, 4.931, 6.389], [3.185, 2.876, 11.143], [5.501, 9.189, 6.242], [0.055, 6.227, 0.443], [0.092, 2.702, 5.51], [4.312, 8.996, 10.547], [8.777, 7.035, 3.705], [11.068, 9.393, 3.509], [9.256, 4.993, 5.251], [7.364, 8.38, 1.85], [6.722, 1.432, 3.074], [3.404, 7.408, 6.692], [6.932, 9.25, 4.067], [8.817, 5.179, 1.493], [1.802, 8.749, 4.951], [8.354, 9.98, 10.973], [7.906, 1.839, 0.91], [1.958, 9.347, 1.278]], "Ti": [[1.4, 7.65, 0.632], [11.22, 1.713, 0.396], [5.492, 1.576, 9.314], [3.603, 8.922, 5.813], [0.9, 6.074, 3.964], [4.123, 6.056, 7.658], [8.805, 8.824, 3.244], [3.872, 4.206, 10.122], [5.879, 1.898, 1.427]], "W": [[10.198, 5.477, 6.786], [4.842, 7.37, 10.992], [8.441, 8.39, 0.243], [2.425, 2.825, 1.494], [10.382, 1.42, 5.705], [7.588, 5.936, 4.666], [7.264, 9.593, 6.077], [0.673, 9.441, 9.248]]}}, "structure_relaxed_by_dft": {"cubic_cell_side_angstrom": 11.311, "positions_angstrom": {"La": [[4.481, 4.901, 3.574], [3.441, 10.992, 0.087], [6.137, 1.967, 5.61], [7.682, 6.495, 8.661], [2.314, 3.482, 6.449], [8.611, 0.018, 8.917], [11.104, 8.772, 6.05]], "Nb": [[10.589, 4.776, 1.137], [1.38, 9.227, 3.081], [7.769, 3.845, 0.455], [3.28, 1.022, 4.102], [2.888, 0.482, 7.686], [5.525, 8.74, 2.685], [8.486, 1.009, 2.636]], "O": [[1.176, 8.139, 8.118], [2.921, 4.915, 8.511], [8.862, 1.668, 4.466], [2.221, 10.884, 3.27], [8.572, 10.545, 2.61], [3.903, 1.55, 1.918], [9.857, 7.054, 7.389], [5.555, 1.202, 11.03], [0.399, 4.727, 7.286], [11.055, 11.235, 5.538], [7.352, 11.167, 6.142], [1.667, 1.717, 8.113], [0.182, 8.61, 10.758], [4.141, 0.19, 9.155], [7.378, 4.558, 10.219], [7.732, 8.994, 7.739], [6.159, 6.535, 3.625], [11.152, 4.799, 2.894], [6.012, 3.612, 1.412], [4.135, 8.559, 3.913], [10.211, 1.442, 1.983], [2.738, 7.085, 10.864], [8.962, 4.653, 7.859], [4.727, 0.155, 4.74], [4.174, 2.749, 4.461], [10.518, 9.989, 8.206], [7.182, 6.665, 6.155], [6.699, 7.502, 10.825], [9.162, 7.076, 10.397], [0.688, 3.413, 0.688], [6.855, 1.403, 8.339], [10.285, 0.69, 10.373], [1.407, 1.052, 0.636], [11.217, 6.482, 5.242], [2.712, 10.092, 6.752], [8.921, 9.044, 5.238], [2.37, 1.152, 5.709], [1.411, 7.19, 2.49], [1.786, 2.298, 3.102], [2.294, 5.113, 4.538], [4.591, 5.414, 11.067], [1.838, 10.625, 9.364], [9.581, 1.581, 7.298], [6.745, 4.169, 4.493], [9.745, 8.236, 1.523], [5.201, 6.718, 8.874], [4.34, 1.774, 7.292], [4.81, 7.465, 1.352], [5.141, 10.251, 1.786], [2.955, 4.354, 1.786], [9.683, 3.334, 0.073], [5.133, 3.494, 9.206], [4.582, 4.843, 6.307], [3.153, 2.731, 10.944], [5.412, 9.083, 6.239], [0.133, 6.088, 0.258], [0.107, 2.796, 5.459], [4.361, 8.958, 10.388], [8.756, 6.896, 3.69], [10.895, 9.257, 3.492], [9.152, 4.862, 5.244], [7.354, 8.284, 1.848], [6.592, 1.353, 3.101], [3.32, 7.291, 6.588], [6.892, 9.102, 4.088], [8.666, 5.185, 1.449], [1.809, 8.53, 4.789], [8.403, 9.798, 10.8], [7.767, 1.816, 0.947], [1.966, 9.228, 1.194]], "Ti": [[1.388, 7.532, 0.532], [10.982, 1.662, 0.318], [5.323, 1.667, 9.128], [3.569, 8.822, 5.742], [0.918, 5.97, 3.865], [4.102, 5.979, 7.552], [8.806, 8.7, 3.254], [3.749, 4.199, 10.049], [5.781, 1.808, 1.445]], "W": [[10.163, 5.387, 6.751], [4.826, 7.299, 10.807], [8.437, 8.216, 0.256], [2.309, 2.723, 1.447], [10.272, 1.489, 5.68], [7.543, 5.827, 4.625], [7.205, 9.414, 6.056], [0.582, 9.367, 9.19]]}}, "run_times": ["melt and quench on the learned potential PET-MAD-S 1.6 (with VASP's single points, to correct its pressure), 6 runs (100 to 102 atoms): 7,732 to 8,349 s each on 4 vCPUs (AMD EPYC).", "r²SCAN+rVV10 relaxation in VASP, 6 runs (100 to 102 atoms): 1,163 to 3,963 s each on 16 vCPUs (AMD EPYC).", "r²SCAN response to a field in VASP, 4 runs (100 to 102 atoms): 2,377 to 7,745 s each on 16 vCPUs (AMD EPYC, Intel Xeon).", "r²SCAN+rVV10 force constants in VASP, 4 runs (100 to 102 atoms): 805 to 1,276 s each on 16 vCPUs (AMD EPYC, Intel Xeon).", "r²SCAN+rVV10 elastic constants in VASP, 6 runs (100 to 102 atoms): 1,255 to 8,012 s each on 16 vCPUs (AMD EPYC, Intel Xeon).", "HSE06 levels in VASP, 4 runs (100 to 102 atoms): 453 to 615 s each on 16 vCPUs (AMD EPYC).", "r²SCAN optical spectrum in VASP, 4 runs (100 to 102 atoms): 1,303 to 3,358 s each on 16 vCPUs (AMD EPYC).", "a step, with no result, 2 runs: 5,804 to 8,405 s each on 16 vCPUs (AMD EPYC, Intel Xeon)."]}